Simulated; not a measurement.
{"formula": "HfNiIrGa", "space_group": "F-43m", "property": "orbital make-up of the electronic states", "method": {"name": "r²SCAN, with Löwdin's projections of the states", "program": "our DFT code", "known_error": "In our tests on 61 crystals, our DFT code and VASP agreed within 0.05 eV on a centre and 1 point on a share nine times in ten, but another choice of orbitals often changes a share by 10 to 60% of itself, and typically moves a centre by 0.1 eV, or by 0.3 for an early metal's d and 0.7 for a metal's p."}, "notes": ["Our DFT code projects the states on free atoms' orbitals, made orthogonal by Löwdin's method, and our own script averages over energy, so counts and shares are approximate.", "A shell's centre is the mean energy of the middle 80% of its filled states, over all its element's atoms, and its marks are the means around their 10% and 90% points. Its count includes its share of the bonds, so a formally empty shell has one too.", "Energies are from the Fermi level, and states are counted down to −12 eV, or −17 for Hf 5d, Ga 4s and Ga 4p. A shell may have gaps between its marks, so its centre is a mean and needn't be a level. Weight in a distant band can pull a mark far out, and the centre too.", "Densities of states are of both spins, and are converged to about 5%, except beside narrow peaks and in dips. Those at the Fermi level are averaged over about 0.1 eV, so beside a steep edge they take in its tail.", "The rest of the states lies in shells that aren't named, such as most elements' outer s, or in no orbital, as between the atoms. Most metals' empty p shells aren't projected on, so their neighbours' counts and shares take in part of that weight.", "These states are calculated without spin–orbit coupling, which would split Hf 5d and Ir 5d.", "The remaining notes are on the crystal's structure and ground state.", "r²SCAN can give a metal moments that are too large, or that the real one lacks, and can choose the wrong order."], "structure": {"cell": {"a": 6.197}, "sites": [["Hf", "4a", 0, 0, 0], ["Ni", "4c", 0.25, 0.25, 0.25], ["Ir", "4d", 0.75, 0.75, 0.75], ["Ga", "4b", 0.5, 0.5, 0.5]], "relaxed_in": "r²SCAN", "starting_structure": "a calculated one from the Alexandria database"}, "values": {"filled_shells": {"Hf 5d": {"electrons_per_atom": 3.1, "centre_eV": -3.53, "lower_mark_eV": -6.7, "upper_mark_eV": -0.9}, "Ni 3d": {"electrons_per_atom": 8.8, "centre_eV": -2.54, "lower_mark_eV": -4.0, "upper_mark_eV": -1.3}, "Ir 5d": {"electrons_per_atom": 8.0, "centre_eV": -3.52, "lower_mark_eV": -5.4, "upper_mark_eV": -1.7}, "Ga 4s": {"electrons_per_atom": 1.1, "centre_eV": -7.94, "lower_mark_eV": -9.6, "upper_mark_eV": -3.1}, "Ga 4p": {"electrons_per_atom": 2.5, "centre_eV": -4.17, "lower_mark_eV": -6.7, "upper_mark_eV": -1.1}}, "states_at_the_fermi_level_per_eV_per_atom": 0.16, "mean_states_per_eV_per_atom_in_ranges_from_the_fermi_level": {"−1.5 to 0 eV": 0.39, "−0.3 to 0 eV": 0.12, "0 to 0.3 eV": 0.63, "0 to 1.5 eV": 0.41}, "shares_at_the_fermi_level_percent": {"Ni 3d": 40, "Ir 5d": 21, "Hf 5d": 19, "Ga 4p": 11, "Ga 4s": 2, "the rest": 8}, "states_at_the_fermi_level_per_eV_per_atom_of_its_element": {"Hf 5d": 0.12, "Ni 3d": 0.25, "Ir 5d": 0.13, "Ga 4s": 0.012, "Ga 4p": 0.068}}, "ground_state": {"method": "r²SCAN", "program": "our DFT code", "energy_above_hull_meV_per_atom": 56, "magnetic_order": "antiferromagnetic"}, "notes_on_the_results": {"notes": ["Within 1.5 eV of the Fermi level the density of states, per eV and atom and averaged over about 0.1 eV, is highest (1.03) at −0.75 eV. It stays above half of that from −0.93 to −0.43 eV. Within 1.5 eV of the Fermi level it is lowest (0.078) at −1.10 eV.", "The remaining notes are on the crystal's structure and ground state.", "Spin–orbit coupling takes the ground state's density of states at the Fermi level from 0.16 to 0.22 per eV per atom."]}, "run_times": {"this_property": ["Our DFT code, r²SCAN single point with density of states (8 atoms, 10×10×10 k-mesh, 18×18×18 k-mesh for the density of states, spin-polarised): 2.1 min on 16 vCPUs (Intel Xeon)."]}}